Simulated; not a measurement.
{"formula": "ScRuRhSb", "space_group": "F-43m", "property": "magnetic moments under pressure", "method": {"name": "r²SCAN, from cells of slightly less and more volume with the shape and atoms relaxed, at 0 K", "program": "dft", "known_error": "In our tests of r²SCAN on three strongly magnetic metals, the net moment's fall with pressure was within 12% of the measured one in two of them, but three times too small in YFe₂, and in 29 crystals whose d ln m/d ln V was 1 or more, another meta-GGA found no magnetic order in half, and typically differed by a factor of two in the rest."}, "notes": ["The values leave out spin–orbit coupling.", "The remaining notes are on the crystal's structure and ground state.", "The magnetic orders were compared without spin–orbit coupling, which is strong on Ru, and can change which is lowest.", "r²SCAN can give a metal moments that are too large, or that the real one lacks, and can choose the wrong order."], "structure": {"cell": {"a": 6.395}, "sites": [["Sc", "4a", 0, 0, 0], ["Ru", "4c", 0.25, 0.25, 0.25], ["Rh", "4d", 0.75, 0.75, 0.75], ["Sb", "4b", 0.5, 0.5, 0.5]], "relaxed_in": "r²SCAN", "starting_structure": "a calculated one from the Alexandria database"}, "values": {"log_moment_slope_with_log_volume": 1.07, "hydrostatic_bulk_modulus_GPa": 179}, "ground_state": {"method": "r²SCAN", "program": "dft", "energy_above_hull_meV_per_atom": 87, "magnetic_order": "ferromagnetic"}, "notes_on_the_results": {"notes": ["With 2% less and more volume (steps of 0.02 in ln V), and the shape and atoms relaxed, in the same magnetic order, the pressure changes by +3.75 and −3.40 GPa, which is a bulk modulus of 179 GPa.", "The integral of the spin density's size, which is 0.32 μB per atom, changes by −2.07% when squeezed and by +2.20% when stretched, so d ln m/d ln V is 1.07. The net moment changes by −0.001 and +0.002 μB per formula unit."]}, "run_times": {"this_property": ["r²SCAN relaxation in a fixed cell, 3 runs (4 atoms, 15×15×15 k-mesh, spin-polarised, 1 step): 7 to 20 s each on 16 vCPUs, summing to 37 s."]}}